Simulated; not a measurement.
{"formula": "Nd3CuGeS7", "space_group": "P6_3", "property": "Raman spectrum", "method": {"name": "harmonic modes at Γ, from force constants, Born charges and Raman tensors by perturbation theory in r²SCAN, with Placzek's formula for a powder's areas at 532 nm and 300 K, off resonance", "program": "Our DFT code, with our own scripts for the modes, their symmetries and their areas", "known_error": "In our tests on 40 insulators, half of 110 measured Raman lines were met within 1.4%, and nine in ten within 7%; the line of largest area was the one that is measured strongest in 8 of 10 crystals (whose spectra we took from memory), and no efficiency was set against a measured one."}, "notes": ["Strongest means of largest area. Widths aren't calculated, and a narrow line may stand taller.", "Only a few kinds of bond are examined in naming a mode's motion, so it may also stretch others.", "Copper's filled 3d levels lie too high in r²SCAN, which often makes the gap far too narrow, so the electrons' response may be several times too large.", "Our tests of these vibrations against measurement had no crystal with a partly filled 4f shell in the core.", "Stability away from Γ wasn't calculated.", "The remaining notes are on the crystal's structure and ground state.", "Nd is calculated as trivalent, with its 4f electrons held in the core, so their moment and levels are left out. Its PAW file is pslibrary's, regenerated with an added f projector that was set by agreement with VASP.", "r²SCAN puts Cu's and Ag's filled d levels too high, so such a compound's gap is typically 0.6 to 1.1 eV too narrow, and can close."], "caution": "Some of these results are doubtful; see the notes after them.", "structure": {"cell": {"a": 10.191, "c": 5.857}, "sites": [["Nd", "6c", 0.1276, 0.3567, 0], ["Cu", "2a", 0, 0, 0.4686], ["Ge", "2b", "1/3", "2/3", 0.5832], ["S", "2b", "1/3", "2/3", 0.2106], ["S", "6c", 0.0905, 0.2514, 0.4795], ["S", "6c", 0.1051, 0.5838, 0.7354]], "relaxed_in": "r²SCAN", "starting_structure": "a calculated one from the Materials Project"}, "values": {"lines_allowed_by_symmetry": 34, "strongest_line_cm-1": 367, "strongest_line_percent_of_area": 42, "strongest_line_efficiency_1e-9_per_cm_per_sr": 1400, "total_efficiency_1e-9_per_cm_per_sr": 3400, "lines": [{"frequency_cm-1": 52, "symmetry": "A", "area_percent_of_strongest": "<1", "kinetic_energy_and_motion": "Nd 79%, S 15%"}, {"frequency_cm-1": 73, "symmetry": "A", "area_percent_of_strongest": 3, "kinetic_energy_and_motion": "Cu 73%, Nd 16%"}, {"frequency_cm-1": 79, "symmetry": "E1", "area_percent_of_strongest": "<1", "kinetic_energy_and_motion": "Nd 89%"}, {"frequency_cm-1": 82, "symmetry": "E2", "area_percent_of_strongest": 2, "kinetic_energy_and_motion": "Nd 80%"}, {"frequency_cm-1": 86, "symmetry": "E2", "area_percent_of_strongest": "<1", "kinetic_energy_and_motion": "Nd 75%"}, {"frequency_cm-1": 107, "symmetry": "E1", "area_percent_of_strongest": 2, "kinetic_energy_and_motion": "Nd 57%, S 16%"}, {"frequency_cm-1": 107, "symmetry": "E2", "area_percent_of_strongest": "<1", "kinetic_energy_and_motion": "Nd 62%, Ge 19%"}, {"frequency_cm-1": 115, "symmetry": "E2", "area_percent_of_strongest": "<1", "kinetic_energy_and_motion": "Cu 45%, Nd 27%, S 25%"}, {"frequency_cm-1": 116, "symmetry": "E1", "area_percent_of_strongest": 1, "kinetic_energy_and_motion": "S 28%, Nd 28%, Ge 27%"}, {"frequency_cm-1": 128, "symmetry": "A", "area_percent_of_strongest": 7, "kinetic_energy_and_motion": "S 41%, Ge 32%, Nd 25%"}, {"frequency_cm-1": 128, "symmetry": "E2", "area_percent_of_strongest": 1, "kinetic_energy_and_motion": "Nd 37%, Ge 26%, S 25%"}, {"frequency_cm-1": 131, "symmetry": "E1", "area_percent_of_strongest": 6, "kinetic_energy_and_motion": "Nd 43%, Cu 31%, S 23%"}, {"frequency_cm-1": 157, "symmetry": "A", "area_percent_of_strongest": 13, "kinetic_energy_and_motion": "Nd 80%, S 17%"}, {"frequency_cm-1": 169, "symmetry": "E1", "area_percent_of_strongest": 20, "kinetic_energy_and_motion": "S 89%"}, {"frequency_cm-1": 171, "symmetry": "A", "area_percent_of_strongest": 5, "kinetic_energy_and_motion": "S 60%, Nd 28%"}, {"frequency_cm-1": 177, "symmetry": "E2", "area_percent_of_strongest": 2, "kinetic_energy_and_motion": "S 95%"}, {"frequency_cm-1": 187, "symmetry": "E1", "area_percent_of_strongest": 7, "kinetic_energy_and_motion": "S 90%"}, {"frequency_cm-1": 206, "symmetry": "A", "area_percent_of_strongest": "<1", "kinetic_energy_and_motion": "S 84%"}, {"frequency_cm-1": 208, "symmetry": "E2", "area_percent_of_strongest": 5, "kinetic_energy_and_motion": "S 93%"}, {"frequency_cm-1": 211, "symmetry": "E1", "area_percent_of_strongest": 25, "kinetic_energy_and_motion": "S 90%"}, {"frequency_cm-1": 214, "symmetry": "E2", "area_percent_of_strongest": "<1", "kinetic_energy_and_motion": "S 97%"}, {"frequency_cm-1": 240, "symmetry": "A", "area_percent_of_strongest": 2, "kinetic_energy_and_motion": "S 86%"}, {"frequency_cm-1": 247, "symmetry": "E1", "area_percent_of_strongest": 2, "kinetic_energy_and_motion": "S 83%"}, {"frequency_cm-1": 257, "symmetry": "E2", "area_percent_of_strongest": 6, "kinetic_energy_and_motion": "S 89%"}, {"frequency_cm-1": 258, "symmetry": "A", "area_percent_of_strongest": 2, "kinetic_energy_and_motion": "S 89%"}, {"frequency_cm-1": 283, "symmetry": "E2", "area_percent_of_strongest": 3, "kinetic_energy_and_motion": "S 89%"}, {"frequency_cm-1": 296, "symmetry": "E1", "area_percent_of_strongest": "<1", "kinetic_energy_and_motion": "S 95%"}, {"frequency_cm-1": 302, "symmetry": "A", "area_percent_of_strongest": 1, "kinetic_energy_and_motion": "S 98%; stretches Cu–S"}, {"frequency_cm-1": 312, "symmetry": "E1", "area_percent_of_strongest": "<1", "kinetic_energy_and_motion": "S 78%, Cu 20%; stretches Cu–S"}, {"frequency_cm-1": 312, "symmetry": "E2", "area_percent_of_strongest": 5, "kinetic_energy_and_motion": "S 81%, Cu 17%; stretches Cu–S"}, {"frequency_cm-1": 367, "symmetry": "A", "area_percent_of_strongest": 100, "kinetic_energy_and_motion": "S 99%; stretches Ge–S"}, {"frequency_cm-1": 376, "symmetry": "E1", "area_percent_of_strongest": 3, "kinetic_energy_and_motion": "S 70%, Ge 29%; stretches Ge–S"}, {"frequency_cm-1": 389, "symmetry": "E2", "area_percent_of_strongest": 4, "kinetic_energy_and_motion": "S 69%, Ge 30%; stretches Ge–S"}, {"frequency_cm-1": 425, "symmetry": "A", "area_percent_of_strongest": 5, "kinetic_energy_and_motion": "S 72%, Ge 28%; stretches Ge–S"}], "optical_modes_by_where_symmetry_allows_them": {"Raman": "12E2", "Raman and infrared": "11A + 11E1", "neither Raman nor infrared": "12B"}, "mean_electronic_permittivity": 7.01}, "ground_state": {"method": "r²SCAN", "program": "our DFT code", "energy_above_hull_meV_per_atom": 0, "magnetic_order_without_4f_moments": "none"}, "notes_on_the_results": {"notes": ["In the vibration at 367 cm⁻¹, with the largest move of an atom taken as 0.1 Å, the first-order changes of length include +0.07 to +0.10 Å for Ge–S (2.18 to 2.23 Å long, and changing most at 2.23) and −0.06 to +0.01 Å for Nd–S (2.84 to 3.19 Å long, and changing most at 3.05).", "For the three strongest lines, the sites with at least 15% of the kinetic energy are: S3 (82%) and S1 (17%) in the A line at 367 cm⁻¹; S3 (69%) and S1 (19%) in the E1 line at 211 cm⁻¹; S2 (73%) in the E1 line at 169 cm⁻¹. An element's sites are numbered in the structure's order.", "With a least direct gap of only 2.13 eV in r²SCAN, the Raman strengths are rough, and in our test a gap of 1.2 eV gave ZnO the wrong strongest line. They grow fast as a gap narrows, so any error in the gap shows in them, and a laser of 2.33 eV that is near the real gap, or above it, gives other strengths, by resonance.", "Polar modes are given at their transverse frequencies, with only the Raman area that is scattered within about 15 cm⁻¹ of those. Their longitudinal and oblique waves scatter at other frequencies, up to 437 cm⁻¹, and are left out of the lines, the total and the shares."]}, "run_times": {"this_property": ["Our DFT code, r²SCAN DFPT Γ-point phonons, permittivity and Born charges with their ground state (24 atoms, 45 k-points, 288-point k-mesh for the field's response in a reduced basis): 43 min on 16 vCPUs (Intel Xeon).", "Our DFT code, r²SCAN DFPT Raman tensors and χ⁽²⁾ with their ground state (24 atoms, 36 k-points, 288-point k-mesh for the field's response in a reduced basis): 66 min on 32 vCPUs (Intel Xeon).", "Together these used 46 vCPU-hours."]}}